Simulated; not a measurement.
{"formula": "CrNiPd2", "space_group": "P4/mmm", "property": "plasma frequency and Fermi velocity", "method": {"name": "r²SCAN", "program": "The DFT code and BoltzTraP2 26.3.1", "known_error": "In our tests on 28 metals, its plasma frequencies missed the measured ones by 13% in the median and were mostly too high, most of all in the magnets Fe and FeSn, at 1.7 and 2.6 times the measured."}, "notes": ["BoltzTraP2 interpolated the bands from 1183 irreducible k-points. The sums over the Fermi surface are at 300 K, without spin–orbit coupling. The plasma frequency is Drude's, unscreened. All electrons are taken to have one mean free path λ, which isn't calculated. Correlations that make electrons heavier are left out.", "These are the figures of the magnetic order that is given, and can change much with that order.", "The remaining notes are on the crystal's structure and ground state.", "r²SCAN puts the magnetic metals Cr, Fe and Co too low in energy beside many of their compounds, so one that has been made can seem unstable, most of all where that element is among its competing phases.", "r²SCAN can give a metal moments that are too large, or that the real one lacks, and can choose the wrong order."], "values": {"plasma_frequency_eV": 4.88, "rms_fermi_velocity_1e5_m_per_s": 3.6, "resistivity_times_mean_free_path_1e-16_ohm_m2": 8.23, "lowest_plasma_frequency_eV": 4.71, "highest_plasma_frequency_eV": 4.96, "resistivity_times_mean_free_path_along_best_axis_1e-16_ohm_m2": 7.86, "resistivity_times_mean_free_path_along_worst_axis_1e-16_ohm_m2": 9.08, "spin_polarisation_of_current_percent": -3}, "structure": {"cell": {"a": 3.866, "c": 3.66}, "sites": [["Cr", "1a", 0, 0, 0], ["Ni", "1c", 0.5, 0.5, 0], ["Pd", "2e", 0, 0.5, 0.5]], "relaxed_in": "r²SCAN", "starting_structure": "a calculated one from the Alexandria database"}, "ground_state": {"method": "r²SCAN", "program": "dft", "energy_above_hull_meV_per_atom": 57, "magnetic_order": "ferrimagnetic"}, "notes_on_the_results": {"notes": ["The plasma frequency is 4.96 eV in the ab plane and 4.71 along c, with a root mean square of 4.88.", "The resistivity times λ is 7.86 × 10⁻¹⁶ Ω m² in the ab plane and 9.08 along c, with a harmonic mean of 8.23.", "The mean plasma frequency is 3.40 eV for the majority spin and 3.50 eV for the minority spin, which add in squares. In these sums the two spins have 0.33 and 0.63 states per eV and atom, with root-mean-square velocities of 4.30 and 3.18 × 10⁵ m/s. With one relaxation time, the current's spin polarisation is 3%, in favour of the minority spin."]}, "run_times": {"this_property": ["r²SCAN single point with band energies, 9 runs (8 atoms, 10×10×10 k-mesh, spin-polarised): from 16 s (bands at 183 k-points) to 42 s (bands at 320 k-points) on 16 vCPUs (AMD EPYC), summing to 3.9 min.", "BoltzTraP2, band interpolation and Boltzmann transport, 4 runs (8 atoms, 27 bands): from 14 s (75 irreducible k-points) to 35 s (1,183 irreducible k-points) on 4 vCPUs (AMD EPYC), summing to 95 s.", "Together these used 68 vCPU-minutes."]}}